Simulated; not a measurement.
{"formula": "In4GaSn5", "space_group": "Cmmm", "property": "electric field gradients and quadrupole couplings", "method": {"name": "r²SCAN", "program": "dft", "known_error": "In our tests on 74 crystals, 83 quadrupole couplings of various elements lay typically 10% from the measured ones, and within 25% four times in five, though small ones can be far off."}, "notes": ["The gradients are for atoms at rest. Vzz is the tensor's principal value of largest size. A coupling is the size of eQVzz/h, for the isotope's tabulated quadrupole moment Q (Stone, IAEA, INDC(NDS)-0833, 2021). A site's number counts its element's sites in the structure's order.", "Spin–orbit coupling is left out, which can move the gradients at and beside In and Sn. In our tests it moved some heavy elements' by next to nothing, and Bi's in Bi₂Se₃ by over half.", "The remaining notes are on the crystal's structure and ground state.", "r²SCAN puts grey tin, the reference for Sn, about 0.1 eV per atom too far below white tin, the metal (against the real difference in Mehl et al., arXiv:2010.07168). So a metal's formation energy can be about 0.1 eV too high for each Sn atom, as our fit to measured intermetallics also finds, with a wide scatter. That changes its energy above the hull only where elemental Sn is a competing phase."], "caution": "Some of these results are doubtful; see the notes after them.", "structure": {"cell": {"a": 4.835, "b": 4.939, "c": 21.788}, "sites": [["In", "4k", 0, 0, 0.1918], ["In", "4k", 0, 0, 0.3968], ["Ga", "2a", 0, 0, 0], ["Sn", "2c", 0.5, 0, 0.5], ["Sn", "4l", 0, 0.5, 0.0855], ["Sn", "4l", 0, 0.5, 0.2945]], "relaxed_in": "r²SCAN", "starting_structure": "a calculated one from the Alexandria database"}, "values": {"sites": {"In1": {"Vzz_1e21_V_per_m2": -2.23, "asymmetry": 0.56, "isotope": "115In", "quadrupole_coupling_size_MHz": 41.6, "highest_NQR_line_MHz": 6.76}, "In2": {"Vzz_1e21_V_per_m2": -2.59, "asymmetry": 0.57, "isotope": "115In", "quadrupole_coupling_size_MHz": 48.4, "highest_NQR_line_MHz": 7.84}, "Ga": {"Vzz_1e21_V_per_m2": -1.92, "asymmetry": 0.52, "Vzz_axis": "along c", "isotope": "69Ga", "quadrupole_coupling_size_MHz": 7.92, "highest_NQR_line_MHz": 4.13}, "Sn1": {"Vzz_1e21_V_per_m2": null}, "Sn2": {"Vzz_1e21_V_per_m2": -2.57, "asymmetry": 0.51}, "Sn3": {"Vzz_1e21_V_per_m2": -3.44, "asymmetry": 0.34}}}, "ground_state": {"method": "r²SCAN", "program": "dft", "energy_above_hull_meV_per_atom": 135, "magnetic_order": "none"}, "notes_on_the_results": {"notes": ["In 10²¹ V/m², Vzz comes out as −2.51 (asymmetry 0.34) at Sn1. That isn't given as a value, since it changes much with the k-points.", "At Ga, a coarser mesh of k-points changes the gradient by 7%.", "By Löwdin's projections, Ga's p orbital along the axis of Vzz holds 0.63 electrons, and the two across it 0.58 each on average. These counts move charge from anions to cations, so they compare only between sites with like neighbours, and to about 0.03 electron. In our tests an imbalance of under 0.2 electron followed the gradient poorly.", "At In1, In2, Sn2 and Sn3, a coarser mesh of k-points may change the gradient by up to a quarter, or by 0.04 × 10²¹ V/m² where it is small."]}, "run_times": {"this_property": ["r²SCAN single point with electric field gradients, 2 runs (10 atoms): 15 s (676 k-points) and 29 s (1,728 k-points) on 16 vCPUs (AMD EPYC).", "r²SCAN single point (10 atoms, 400 k-points): 47 s on 4 vCPUs (AMD EPYC).", "Together these used 15 vCPU-minutes."]}}